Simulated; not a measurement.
{"reaction": "NbCl4(NH2) → NbCl4 + NH2", "what": "Loss of NH2 from amidotetrachloroniobium as a radical, in the gas", "ligands": {"NH2": "amido"}, "about": "Each species is calculated as one uncharged molecule in vacuum, in its lowest form found, whatever its form in a real solid, liquid or vapour. Molecules are chosen to fill series, and some have never been made.", "series": ["Loss of NH2 from MCl4(NH2) as a radical, in the gas", "Loss of X from NbCl4X as a radical, in the gas", "Loss of NH2 from Nb(NH2)Z4 as a radical, in the gas"], "method": {"program": "The DFT code, in Gaussian basis sets, with all electrons and scalar relativity (X2C).", "structures": "Shapes, conformers and spins were searched with the learned potential OrbMol-v2. The lowest few of each spin were then relaxed in PBE0-D3(BJ), which also gave the harmonic vibrations. That used x2c-TZVPPall on C and H, and the energies' basis on other atoms.", "energies": "Single points on those structures, each with a search for lower electronic states, in x2c-TZVPPall (quadruple zeta from K on) with added diffuse functions, and with no counterpoise correction. Open shells are unrestricted, and so is a singlet where that lowers it. Each species has the spin that is lowest in ωB97M-V, which is the main method. ωB97M(2) is a double hybrid. Its second-order term can fail badly for a partly filled d shell, above all in the first row.", "CCSD(T)": "On restricted Hartree–Fock orbitals, in x2c-TZVPPall, plus MP2's change on going to x2c-QZVPPall with added diffuse functions. Hf to Hg instead have cc-pwCVTZ-PP and cc-pwCVQZ-PP, with core potentials. The valence is correlated, with any shells just under it, and the rest is frozen. It isn't extrapolated to a complete basis.", "thermal_terms": "An ideal gas at 1 bar, of rigid rotors with PBE0-D3(BJ)'s unscaled harmonic vibrations. The entropy of modes under about 100 cm⁻¹ is damped by Grimme's formula. Only one conformer counts, so entropies and free energies of floppy molecules are rough. All the methods share these terms, and the spin–orbit shift.", "charges_and_bond_orders": "Intrinsic charges and spin populations come from the DFT code's own form of intrinsic atomic orbitals, and bond orders are Wiberg–Mayer indices in similar orbitals.", "spin_orbit_coupling": "Its shift is that of self-consistent two-component PBE0, in a triple-zeta basis with spin–orbit core potentials on heavy atoms. A light degenerate radical has its first-order lowering instead, and a free F, Cl or Br atom has its hydride's shift plus that lowering (an atom's from the DFT code's built-in PBE atom)."}, "check_against_measurements": "This reaction counts as unchecked, as the check had too few cases like it. On 30 measured transition metals' bond enthalpies (nearly all to F, Cl or methyl, and none of them to Zr or Hf), ωB97M-V is off by a mean of 18 kJ/mol (4.8%), and passes the marks that were set beforehand.", "check_of_the_search": "Of 139 random reactions that were searched again, with 2.5 times the effort and other random starts, 0 of 263 species and 2 of 32 saddles came out over 4 kJ/mol lower. The largest fall in a barrier was 41 kJ/mol (13%). The reaction enthalpies moved by a mean of 0.1 kJ/mol (0.04%). That leaves out 1 whose repeat hadn't ended.", "products_less_reactants": {"enthalpy_at_298_K_kJ_per_mol": {"ωB97M-V": 269.7, "PBE0-D3(BJ)": 272.4, "r²SCAN-D4": 281.9, "ωB97M(2)": 286.7, "CCSD(T)": 281.6}, "agreement": "The 5 values agree on its sign. They span 17 kJ/mol, or 6% of ωB97M-V's.", "its_parts_kJ_per_mol": {"ωB97M-V electronic energy": 283.5, "spin–orbit shift": -0.3, "PBE0-D3(BJ) zero-point energy": -19.0, "heating to 298 K": 5.5}, "PBE0-D3(BJ)_entropy_at_298_K_J_per_mol_K": 171, "ωB97M-V_Gibbs_energy_at_1_bar_kJ_per_mol": {"298 K": 219, "500 K": 185, "700 K": 153}, "D3(BJ)_dispersion's_part_of_PBE0's_value_kJ_per_mol": 9.9}, "the_broken_bond_in_PBE0-D3(BJ)": {"ligand": "NH2", "distances_Å": {"Nb–N": 1.938}, "bond_order": 1.17, "relaxed_force_constant_N_per_m": 376, "ligand's_intrinsic_charge_e": -0.15, "ligand's_Bader_charge_e": -0.38, "electronic_energy_to_part_the_unrelaxed_fragments_kJ_per_mol": 369, "their_relaxation_afterwards_kJ_per_mol": {"the rest": -76, "the ligand": -7}}, "ceilings_on_the_rate": {"method": "A rough ceiling, as no path was searched: the equilibrium constant, times the rate at which the two products would rejoin if every collision of hard spheres 5 Å across did so, and at most kT/h. A barrier to rejoining, a change of spin or the need to line up makes the real rate lower, perhaps by powers of ten. It's the forward rate alone, in the high-pressure limit, so a small molecule at a reactor's pressure can be far slower, and a surface far faster. The rates aren't checked against measurements, and an error of 10 kJ/mol changes one 8-fold at 300 °C. The methods share their entropies, whose error can be tenfold too, and isn't in the spread.", "200 °C": {"log10_of_the_rate_per_s": {"ωB97M-V": -10.9, "PBE0-D3(BJ)": -11.2, "r²SCAN-D4": -12.3, "ωB97M(2)": -12.8, "CCSD(T)": -12.2}, "spread_across_methods_in_powers_of_ten": 1.9, "in_ωB97M-V": {"set_by": "the products' parting", "ΔH_kJ_per_mol": 269, "log10_of_the_prefactor_of_exp(−ΔH/RT)_per_s": 18.8}}, "300 °C": {"log10_of_the_rate_per_s": {"ωB97M-V": -5.8, "PBE0-D3(BJ)": -6.1, "r²SCAN-D4": -6.9, "ωB97M(2)": -7.4, "CCSD(T)": -6.9}, "spread_across_methods_in_powers_of_ten": 1.5, "in_ωB97M-V": {"set_by": "the products' parting", "ΔH_kJ_per_mol": 268, "log10_of_the_prefactor_of_exp(−ΔH/RT)_per_s": 18.6}}, "400 °C": {"log10_of_the_rate_per_s": {"ωB97M-V": -2.3, "PBE0-D3(BJ)": -2.5, "r²SCAN-D4": -3.2, "ωB97M(2)": -3.6, "CCSD(T)": -3.2}, "spread_across_methods_in_powers_of_ten": 1.3, "in_ωB97M-V": {"set_by": "the products' parting", "ΔH_kJ_per_mol": 267, "log10_of_the_prefactor_of_exp(−ΔH/RT)_per_s": 18.4}}}, "species": [{"species": "NbCl4(NH2)", "name": "amidotetrachloroniobium", "formula": "H2Cl4NNb", "spin": "singlet", "starts_relaxed": {"by the learned potential": 24, "by DFT, until clearly higher": 3}, "in_PBE0-D3(BJ)": {"bonds_to_the_centre": [{"ligand": "Cl", "count": 2, "distances_Å": {"Nb–Cl": 2.318}, "bond_order": 0.93, "relaxed_force_constant_N_per_m": 206, "ligand's_intrinsic_charge_e": -0.32}, {"ligand": "Cl", "count": 2, "distances_Å": {"Nb–Cl": 2.281}, "bond_order": 0.98, "relaxed_force_constant_N_per_m": 232, "ligand's_intrinsic_charge_e": -0.29}, {"ligand": "NH2", "count": 1, "distances_Å": {"Nb–N": 1.938}, "bond_order": 1.17, "relaxed_force_constant_N_per_m": 376, "ligand's_intrinsic_charge_e": -0.15}], "angles_degrees": {"Cl–Nb–Cl": [93, 121, 169], "Cl–Nb–N": [84, 120]}, "centre's_charge_e": {"intrinsic": 1.38, "Bader": 2.49}, "dipole_moment_D": 2.27, "highest_filled_level_eV": -8.74, "orbital_gap_eV": 4.8, "zero_point_energy_kJ_per_mol": 82.5, "entropy_at_298_K_J_per_mol_K": 402, "strongest_harmonic_infrared_bands_[cm⁻¹,km/mol]": [[389, 225], [436, 118], [488, 167], [711, 113], [3582, 89]], "atoms_Å": "Nb 0.000 0.000 0.000; Cl -0.862 -1.798 -1.182; Cl 0.760 1.548 1.549; Cl 2.057 -0.211 -0.963; Cl -1.543 1.445 -0.854; N -0.442 -1.060 1.561; H -0.864 -1.974 1.507; H -0.271 -0.750 2.505"}}, {"species": "NbCl4", "name": "niobium tetrachloride", "formula": "Cl4Nb", "spin": "doublet", "⟨S²⟩_in_ωB97M-V": 0.753, "starts_relaxed": {"by the learned potential": 16, "by DFT, until clearly higher": 5}, "in_PBE0-D3(BJ)": {"bonds_to_the_centre": [{"ligand": "Cl", "count": 4, "distances_Å": {"Nb–Cl": 2.266}, "bond_order": 1.05, "relaxed_force_constant_N_per_m": 267, "ligand's_intrinsic_charge_e": -0.29}], "angles_degrees": {"Cl–Nb–Cl": [106, 118]}, "centre's_charge_e": {"intrinsic": 1.18, "Bader": 2.12}, "centre's_intrinsic_spin_population": 0.91, "dipole_moment_D": 0.0, "highest_filled_level_eV": -6.36, "orbital_gap_eV": 2.58, "zero_point_energy_kJ_per_mol": 13.0, "entropy_at_298_K_J_per_mol_K": 378, "strongest_harmonic_infrared_bands_[cm⁻¹,km/mol]": [[109, 4], [415, 103], [442, 233]], "atoms_Å": "Nb 0.000 0.000 0.000; Cl 0.593 -2.025 -0.827; Cl -2.192 0.345 0.462; Cl 0.523 1.496 -1.620; Cl 1.076 0.185 1.986"}}, {"species": "NH2", "name": "aminyl radical", "formula": "H2N", "smiles": "[NH2]", "spin": "doublet", "⟨S²⟩_in_ωB97M-V": 0.753}], "run_times": ["search over shapes, conformers and spins, with the learned potential OrbMol-v2, 3 runs (3 to 8 atoms): 13 to 43 s each on 4 vCPUs (AMD EPYC).", "PBE0-D3(BJ) relaxations and vibrations, in the DFT code, 3 runs (3 to 8 atoms): 11 to 1,064 s each on 4 vCPUs (AMD EPYC).", "single points in four functionals, with PBE0's charges and bond orders, in the DFT code, 3 runs (3 to 8 atoms): 13 to 124 s each on 4 vCPUs (AMD EPYC).", "PBE0 single points without and with spin–orbit coupling, in the DFT code, 3 runs (3 to 8 atoms): 6 to 57 s each on 4 vCPUs (AMD EPYC).", "CCSD(T) in a triple-zeta basis, and MP2 in a quadruple-zeta one, in the DFT code (8 atoms): 71 s on 16 vCPUs (AMD EPYC).", "CCSD(T) in a triple-zeta basis, and MP2 in a quadruple-zeta one, in the DFT code (5 atoms): 465 s on 8 vCPUs (AMD EPYC).", "CCSD(T) in a triple-zeta basis, and MP2 in a quadruple-zeta one, in the DFT code (3 atoms): 6 s on 4 vCPUs (AMD EPYC).", "PBE0-D3(BJ) single points of the two unrelaxed fragments, in the DFT code (5 atoms): 18 s on 4 vCPUs (AMD EPYC)."]}